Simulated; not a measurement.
{"formula": "In4SeS3", "space_group": "Pmn2_1", "property": "refractive index and optical absorption", "method": {"name": "r²SCAN+rVV10 by independent particles, moved to HSE06's gap, without excitons, local fields, phonons or spin–orbit coupling", "program": "dft", "known_error": "In our tests on 54 crystals with direct gaps over 1.2 eV, it missed the refractive index measured below the gap by 3% on average, while Abbe numbers were about a quarter too high, and absorption near the edge was often only half the measured."}, "notes": ["Local fields would lower the index and the absorption most for light polarised perpendicular to its layers. In our tests on four layered semiconductors, that index less the one within the layers was 0.2 to 0.6 too high, so a large birefringence may be half the real one, and a small one many times too small or of the wrong sign.", "The onsets share the error of HSE06's gap. In our tests on 150 semiconductors to which it gave 1 to 4 eV, HSE06 missed the measured gap by 0.3 eV on average, and was up to about 1 eV too narrow in ionic ones.", "Coordinates of k are in the reciprocal axes of the conventional cell."], "caution": "Some of these results are doubtful; see the notes after them.", "structure": {"cell": {"a": 7.869, "b": 9.599, "c": 6.394}, "sites": [["In", "2a", 0, 0.1213, 0], ["In", "2a", 0, 0.8678, 0.4901], ["In", "4b", 0.2257, 0.3443, 0.4647], ["Se", "2a", 0, 0.8606, 0.8985], ["S", "2a", 0, 0.1163, 0.3907], ["S", "4b", 0.2444, 0.2649, 0.8923]], "relaxed_in": "r²SCAN+rVV10", "starting_structure": "a calculated one from the Alexandria database"}, "values": {"refractive_index_at_long_wavelengths": 2.6, "electronic_permittivity": 6.75, "refractive_index_at_589_nm": 3.15, "refractive_index_at_589_nm_by_polarisation": {"along a": 3.59, "along b": 3.06, "along c": 2.75}, "birefringence_at_long_wavelengths": 0.171, "birefringence_at_589_nm": 0.834, "abbe_number": null, "onset_of_direct_absorption_at_1_per_μm_eV": 1.95, "onset_above_band_gap_eV": 0.47, "onset_of_direct_absorption_at_10_per_μm_eV": 2.23, "direct_absorption_at_589_nm_per_μm": 3.3, "efficiency_of_an_ideal_solar_cell_0.5_μm_thick_by_direct_absorption_percent": 18.0}, "ground_state": {"method": "r²SCAN+rVV10", "program": "dft", "energy_above_hull_meV_per_atom": 143, "magnetic_order": "none"}, "notes_on_the_results": {"notes": ["Every transition is moved up by 0.40 eV, which makes the least direct gap 1.68 eV, as in HSE06. The band gap in HSE06 is 1.49 eV, and without phonons nothing is absorbed between the two.", "The transition across r²SCAN+rVV10's least direct gap, at the zone-boundary point k = (0, 0.5, 0), is forbidden or nearly so: its Kane energy 2|p|²/m is under 0.01 eV. The first transition at that point whose mean Kane energy is 1 eV or more lies 1.01 eV higher.", "Some polarisation reaches 1 per μm at 1.94 eV, and at 2.42 eV all of them do, a spread of 0.49 eV. By axis, it is first reached at 1.94 eV along a, 2.19 eV along b and 2.42 eV along c.", "Up to 9 eV, the mean ε₂, smoothed, has peaks of 8.2 at 4.4 eV and 8.9 at 5.3 eV.", "Light of 589 nm lies above the direct gap, so the index there is the real part of a complex one, which we haven't tested and which can change fast with the wavelength. The mean index rises by 0.0106 from 656 to 486 nm, for an Abbe number of 203.8, which doesn't count, since the crystal absorbs at or near those wavelengths.", "Sunlight (AM1.5G) offers 29.4 mA/cm² above the band gap of 1.49 eV, of which a film 500 nm thick on a mirror, with no reflection at its front, absorbs 16.6. With only the radiative loss of a perfect absorber with that gap, a film's efficiency would be 18.0%.", "The remaining notes are on the crystal's structure and ground state.", "At its size, the gap in r²SCAN+rVV10 is typically 20 to 40% too narrow, by our tests, and can be under half the real one."]}, "run_times": {"this_property": ["HSE06 single point with band energies (16 atoms, 54 k-points, bands at 4 k-points): 4.8 min on 32 vCPUs (AMD EPYC).", "r²SCAN+rVV10 single point with independent-particle optics, 2 runs (16 atoms, 36 k-points): 42 s (1 k-point for the optics, 26 empty bands) and 8.0 min (85 empty bands) on 4 vCPUs (AMD EPYC).", "Together these used 3.1 vCPU-hours."]}}